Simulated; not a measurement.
{"formula": "CaZn2Sn2", "space_group": "P4/nmm", "property": "Mössbauer parameters", "of": {"nucleus": "119Sn"}, "method": {"name": "r²SCAN", "program": "dft", "known_error": "In our tests its isomer shifts missed 27 measured ones by 0.12 mm/s on average, and its splittings were typically a quarter off, and too large for tin(II)."}, "notes": ["The parameters are for atoms at rest. Velocities are for the γ ray of 23.87 keV. The splitting has the sign of eQVzz, for the excited level's tabulated quadrupole moment Q of −132 mb (Stone, IAEA, INDC(NDS)-0833, 2021). A site's number counts its element's sites in the structure's order.", "The isomer shift is against CaSnO₃ or SnO₂, from the density at the nucleus by a straight line that is fitted to the measured shifts of 27 sites. How well it ranks similar crystals hasn't been tested.", "Spin–orbit coupling is left out, which can move the gradients at and beside Sn. In our tests it moved some heavy elements' by next to nothing, and Bi's in Bi₂Se₃ by over half.", "The remaining notes are on the crystal's structure and ground state.", "r²SCAN puts grey tin, the reference for Sn, about 0.1 eV per atom too far below white tin, the metal (against the real difference in Mehl et al., arXiv:2010.07168). So a metal's formation energy can be about 0.1 eV too high for each Sn atom, as our fit to measured intermetallics also finds, with a wide scatter. That changes its energy above the hull only where elemental Sn is a competing phase."], "values": {"sites": {"Sn1": {"isomer_shift_mm_per_s": 2.27, "quadrupole_splitting_mm_per_s": 1.19, "Vzz_1e21_V_per_m2": -14.4, "asymmetry": 0, "Vzz_axis": "along c"}, "Sn2": {"isomer_shift_mm_per_s": 1.72, "quadrupole_splitting_mm_per_s": 0.08, "Vzz_1e21_V_per_m2": -0.94, "asymmetry": 0, "Vzz_axis": "along c (towards a neighbouring Zn)"}}, "mean_isomer_shift_mm_per_s": 2.0}, "structure": {"origin_choice": 2, "cell": {"a": 4.543, "c": 11.314}, "sites": [["Ca", "2c", 0.25, 0.25, 0.2415], ["Zn", "2a", 0.75, 0.25, 0], ["Zn", "2c", 0.25, 0.25, 0.6389], ["Sn", "2b", 0.75, 0.25, 0.5], ["Sn", "2c", 0.25, 0.25, 0.8654]], "relaxed_in": "r²SCAN", "starting_structure": "a calculated one from the Alexandria database"}, "ground_state": {"method": "r²SCAN", "program": "dft", "energy_above_hull_meV_per_atom": 60, "magnetic_order": "none"}, "notes_on_the_results": {"notes": ["By Löwdin's projections, Sn1's valence shell holds 1.64 s and 3.20 p electrons, of which the p orbital along the axis of Vzz holds 1.30 electrons, and the two across it 0.95 each on average; Sn2's valence shell holds 1.59 s and 3.92 p electrons, of which the p orbital along the axis of Vzz holds 1.31 electrons, and the two across it 1.31 each on average. These counts move charge from anions to cations, so they compare only between sites with like neighbours, and to about 0.03 electron. In our tests such counts followed large changes of a gradient, but not always those of about 10%. In a few test crystals an s electron was worth about +3.6 mm/s of shift, and a p electron −0.4."]}, "run_times": {"this_property": ["r²SCAN single point with electric field gradients (10 atoms, 1,620 k-points): 42 s on 16 vCPUs (Intel Xeon).", "r²SCAN single point with electric field gradients (10 atoms, 784 k-points): 50 s on 4 vCPUs (Intel Xeon).", "r²SCAN single point (10 atoms, 384 k-points): 21 s on 4 vCPUs (Intel Xeon).", "Together these used 16 vCPU-minutes."]}}